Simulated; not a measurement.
{"formula": "LaPd4Se2", "space_group": "P4_2/mnm", "property": "optical response and colour of a metal", "method": {"name": "r²SCAN", "program": "dft", "known_error": "In our tests on 21 metals, its reflectance near 633 nm missed the measured one by 4 percentage points in the median, but by 19 to 28 in copper, TiN and AuAl₂, and in an earlier test by 38 in VN."}, "notes": ["The spectrum is that of independent particles, without local fields or spin–orbit coupling. The free electrons' damping isn't calculated, but taken as 0.1 eV. The transitions between bands are smeared by 0.1 eV, and their lifetimes, which would smooth peaks and dips, are left out.", "A reflectance is a flat surface's at normal incidence, and the colour is that of its mirror reflection in daylight. They and ε are means over polarisations. The film is free-standing and has that mean ε, and the sunlight is AM1.5G. The sphere is far smaller than the wavelength, and a value for a range is a mean over photon energy.", "r²SCAN misplaces the f levels of La, so the transitions from or to them are unreliable.", "The lowest plasmon is taken as the first energy at which ε₁ rises through zero with an ε₂ under 2, or under 5 if that zero is sharp. The strongest peak of energy loss can lie far higher. Over 8 eV ε₁ often grazes zero, so the plasmon can be many eV wide, and another zero could have counted. Its energy hasn't been tested against measurement."], "structure": {"cell": {"a": 7.821, "c": 4.185}, "sites": [["La", "2a", 0, 0, 0], ["Pd", "8i", 0.1503, 0.5995, 0], ["Se", "4f", 0.2838, 0.2838, 0]], "relaxed_in": "r²SCAN", "starting_structure": "a calculated one from the Alexandria database"}, "values": {"unscreened_plasma_energy_of_free_electrons_eV": 2.68, "least_unscreened_plasma_energy_over_polarisations_eV": 1.85, "polarisation_of_plasmon_and_onset": "along c", "lowest_plasmon_eV": 12.67, "interband_onset_eV": null, "reflectance_percent": {"450 nm": 42, "550 nm": 48, "633 nm": 52, "650 nm": 53}, "permittivity_at_633_nm": {"ε1": 1.9, "ε2": 19}, "interband_ε2": {"0.5 eV": 15, "0.75 eV": 13, "1 eV": 13, "1.25 eV": 21, "1.5 eV": 28, "2 eV": 18, "3 eV": 12, "5 eV": 6.3}, "colour_CIELAB": {"L*": 75, "a*": 1, "b*": 6, "C*": 6}, "sunlight_absorbed_by_an_opaque_piece_percent": 50, "daylight_through_a_10_nm_film_percent": 28, "width_of_hyperbolic_range_eV": 0.0, "absorption_of_a_small_sphere_in_water_um2_per_um3": {"400 to 700 nm": 16, "700 to 1350 nm": 4.0}, "mean_interband_ε2_from_800_to_2500_nm": 17}, "ground_state": {"method": "r²SCAN", "program": "dft", "energy_above_hull_meV_per_atom": 71, "magnetic_order": "none"}, "notes_on_the_results": {"notes": ["The free electrons' plasma energy is 2.68 eV (1.9 across c and 3.8 along c). The plasmon is given for light polarised along c, where the crystal conducts best. That polarisation's ε₁ first rises through zero at 0.91 eV, but with an ε₂ of 15 that is too damped to count as a plasmon. The lowest zero that is sharp, or has little loss, is the plasmon at 12.67 eV.", "Up to 8 eV, the mean ε₂ of the transitions between bands has a local peak of 28 at 1.5 eV. For light polarised along c, the ε₂ of the transitions between bands is already over 1 at 0.3 eV, the lowest energy that is looked at, so no onset is given. A clear window, in which it stays under 1 just above the plasmon, is looked for only where the plasmon lies under 5 eV.", "At 633 nm, by axis, ε is 3.9 + 21i across c and −2.2 + 14i along c.", "The absorption of a small sphere of it in water has no strong, clear peak between 0.5 and 5 eV, but rises to 59 μm² per μm³ by 5 eV. The sphere's plasmon needs ε₁ near −3.5 and a small ε₂.", "From 6.70 eV to 7.86 eV, ε₁ is negative for one polarisation and positive for another, and that is the widest of several such stretches. But to count as hyperbolic it has to be larger in size than ε₂ in both, and no such range is 0.05 eV wide. Within that stretch it comes nearest at 7.28 eV, where ε is 1.7 + 5.5i across c and −0.98 + 5.7i along c."]}, "run_times": {"this_property": ["r²SCAN single point with independent-particle optics (14 atoms, 224 k-points, 112-point k-mesh for the optics, 255 bands, k·p interpolation between the k-points): 2.1 min on 4 vCPUs (AMD EPYC)."]}}